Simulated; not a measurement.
{"formula": "CuNpF6", "space_group": "P-1", "property": "Mössbauer parameters", "of": {"nucleus": "237Np"}, "method": {"name": "r²SCAN", "program": "dft", "known_error": "In our tests its isomer shifts missed 6 measured ones by 6 mm/s on average, of a range of 92."}, "notes": ["The parameters are for atoms at rest. They are calculated with harder PAW data than usual. Velocities are for the γ ray of 59.54 keV. They are calculated without the U, on the structure and in the magnetic order that r²SCAN+U gave. The coupling is eQVzz, for the ground level's tabulated quadrupole moment Q of +3886 mb (Stone, IAEA, INDC(NDS)-0833, 2021).", "The isomer shift is against NpAl₂, from the density at the nucleus by a straight line that is fitted to the measured shifts of 6 sites. So few sites, of which only one is in a metal, make the known error itself unsure. The one of Np(VI) was missed by 16 mm/s when it was left out of the fit. We haven't compared this nucleus's calculated couplings with measured ones.", "Spin–orbit coupling is left out, which can move the gradients at and beside Np. In our tests it moved some heavy elements' by next to nothing, and Bi's in Bi₂Se₃ by over half.", "The gradients are those of the magnetic state, whose order, uneven filling of the orbitals or slight distortion can give a site a gradient or an asymmetry that the structure's symmetry forbids.", "The remaining notes are on the crystal's structure and ground state.", "The ground state's moments on neptunium are the spins alone, without the orbital moments that spin–orbit coupling brings. The real moments on neptunium, and their order, may be quite different, or they may vanish.", "r²SCAN+U can choose the wrong magnetic order, or give one to a crystal that really has none."], "caution": "The crystal's structure or ground state is in some doubt; see the notes after the results.", "values": {"sites": {"Np": {"isomer_shift_mm_per_s": -5, "quadrupole_coupling_mm_per_s": null}}}, "structure": {"cell": {"a": 5.147, "b": 5.229, "c": 5.663, "alpha": 89.81, "beta": 64.19, "gamma": 63.02}, "sites": [["Cu", "1a", 0, 0, 0], ["Np", "1g", 0, 0.5, 0.5], ["F", "2i", 0.1293, 0.0993, 0.2411], ["F", "2i", 0.1464, 0.2293, 0.7678], ["F", "2i", 0.4993, 0.6, 0.7442]], "relaxed_in": "r²SCAN+U (U = 1 eV on Np)", "starting_structure": "a calculated one from the Open Quantum Materials Database"}, "ground_state": {"method": "r²SCAN+U", "program": "dft", "energy_above_hull_meV_per_atom": 56, "magnetic_order": "ferrimagnetic"}, "notes_on_the_results": {"notes": ["At Np the calculation gives a quadrupole coupling eQVzz of −33.28 mm/s, from Vzz = −17.0 at 19° to its shortest bond (to F) and η = 0.27, with Vzz in 10²¹ V/m².", "No quadrupole coupling is given as a value, since the f shell may be partly filled, and this calculation can't be relied on for which of its orbitals are filled.", "No hyperfine field is given, since at Np it usually comes mostly from the 5f electrons' orbital moment, which needs spin–orbit coupling.", "The remaining notes are on the crystal's structure and ground state.", "The crystal's relaxation began in space group R-3 with 8 atoms in the primitive cell, and didn't keep that symmetry.", "The electrons with a U may settle in several states, and this is the lowest that a search found in this cell.", "The crystal has moments on Cu, which has no U, and in our tests on such compounds the gap in r²SCAN+U was typically a third of HSE06's."]}, "run_times": {"this_property": ["r²SCAN single point (8 atoms, 80 k-points, spin-polarised): 63 s on 4 vCPUs (Intel Xeon).", "r²SCAN single point (8 atoms, 294 k-points, spin-polarised): 48 s on 16 vCPUs (Intel Xeon).", "r²SCAN single point with electric field gradients (8 atoms, 294 k-points, spin-polarised, 800 eV cutoff): 78 s on 16 vCPUs (Intel Xeon).", "Together these used 38 vCPU-minutes."]}}